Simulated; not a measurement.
{"formula": "YMgAg", "space_group": "Pnma", "property": "orbital make-up of the electronic states", "method": {"name": "r²SCAN, with Löwdin's projections of the states", "program": "our DFT code", "known_error": "In our tests on 61 crystals, our DFT code and VASP agreed within 0.05 eV on a centre and 1 point on a share nine times in ten, but another choice of orbitals often changes a share by 10 to 60% of itself, and typically moves a centre by 0.1 eV, or by 0.3 for an early metal's d and 0.7 for a metal's p."}, "notes": ["Our DFT code projects the states on free atoms' orbitals, made orthogonal by Löwdin's method, and our own script averages over energy, so counts and shares are approximate.", "A shell's centre is the mean energy of the middle 80% of its filled states, over all its element's atoms, and its marks are the means around their 10% and 90% points. Its count includes its share of the bonds, so a formally empty shell has one too.", "Energies are from the Fermi level, and states are counted down to −12 eV, or −17 for Y 4d. A shell may have gaps between its marks, so its centre is a mean and needn't be a level. Weight in a distant band can pull a mark far out, and the centre too.", "Densities of states are of both spins, and are converged to about 5%, except beside narrow peaks and in dips. Those at the Fermi level are averaged over about 0.1 eV, so beside a steep edge they take in its tail.", "The rest of the states lies in shells that aren't named, such as most elements' outer s, or in no orbital, as between the atoms. Most metals' empty p shells aren't projected on, so their neighbours' counts and shares take in part of that weight.", "The d shell of Y is wide enough to take in part of the neighbours' states, so its weight in the filled states and at the Fermi level can be too high."], "values": {"filled_shells": {"Y 4d": {"electrons_per_atom": 2.3, "centre_eV": -1.62, "lower_mark_eV": -4.8, "upper_mark_eV": -0.2}, "Ag 4d": {"electrons_per_atom": 9.8, "centre_eV": -5.42, "lower_mark_eV": -5.7, "upper_mark_eV": -5.2}}, "states_at_the_fermi_level_per_eV_per_atom": 0.61, "mean_states_per_eV_per_atom_in_ranges_from_the_fermi_level": {"−1.5 to 0 eV": 0.53, "−0.3 to 0 eV": 0.6, "0 to 0.3 eV": 0.7, "0 to 1.5 eV": 0.81}, "shares_at_the_fermi_level_percent": {"Y 4d": 61, "Ag 4d": 2, "the rest": 37}, "states_at_the_fermi_level_per_eV_per_atom_of_its_element": {"Y 4d": 1.11, "Ag 4d": 0.04}}, "structure": {"cell": {"a": 7.121, "b": 4.675, "c": 8.428}, "sites": [["Y", "4c", 0.037, 0.25, 0.1763], ["Mg", "4c", 0.1412, 0.25, 0.5569], ["Ag", "4c", 0.2575, 0.25, 0.8743]], "relaxed_in": "r²SCAN", "starting_structure": "a calculated one from the Alexandria database"}, "ground_state": {"method": "r²SCAN", "program": "our DFT code", "energy_above_hull_meV_per_atom": 25, "magnetic_order": "none"}, "notes_on_the_results": {"notes": ["Within 1.5 eV of the Fermi level the density of states, per eV and atom and averaged over about 0.1 eV, is highest (1.17) at +0.35 eV. Within 1.5 eV of the Fermi level it is lowest (0.33) at −1.45 eV.", "The remaining notes are on the crystal's structure and ground state.", "The crystal lies 25 meV per atom above another structure of this formula, a measured one (COD 1509459) in space group P-62m."]}, "run_times": {"this_property": ["Our DFT code, r²SCAN single point with density of states (12 atoms, 200 k-points, 1,008-point k-mesh for the density of states): 49 s on 16 vCPUs (Intel Xeon)."]}}